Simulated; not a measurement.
{"formula": "AsS", "space_group": "P2_12_12_1", "property": "effective masses", "method": {"name": "r²SCAN+rVV10 without spin–orbit coupling or phonons, as the bare bands' conductivity masses, averaged over each edge's carriers at 300 K", "program": "The DFT code and BoltzTraP2 26.3.1", "known_error": "In our tests against HSE06 with spin–orbit coupling, r²SCAN's mean masses were 8% off for the electrons of 12 semiconductors and 13% off for the holes of nine, which were mostly too light."}, "notes": ["A carrier's mass is the harmonic mean over directions.", "The distance to the next band is the least at one k-point, among the states within 0.1 eV of the edge.", "Coordinates of k are in the reciprocal axes of the conventional cell.", "The remaining notes are on the crystal's structure and ground state.", "The gap in r²SCAN+rVV10 is typically 20 to 30% too narrow, by our tests."], "caution": "Some of these results are doubtful; see the notes after them.", "structure": {"cell": {"a": 5.505, "b": 8.375, "c": 9.6}, "sites": [["As", "4a", 0.152, 0.1911, 0.2017], ["As", "4a", 0.25, 0.7939, 0.2291], ["S", "4a", 0.2269, 0.0102, 0.3728], ["S", "4a", 0.2045, 0.6028, 0.3892]], "relaxed_in": "r²SCAN+rVV10", "starting_structure": "a calculated one from the Alexandria database"}, "values": {"electron_mass_mₑ": 0.97, "electron_masses_by_direction_mₑ": {"along a": 0.47, "along c": 1.4, "along b": 3.9}, "electron_density_of_states_mass_mₑ": 1.8, "effective_density_of_conduction_states_at_300_K_per_cm3": 6e+19, "conduction_bottom_at": "near k = (0, 0.21, 0)", "distance_to_the_next_conduction_band_eV": 0.0, "hole_mass_mₑ": 1.8, "hole_masses_by_direction_mₑ": {"along b": 1.1, "along c": 2.2, "along a": 2.8}, "hole_density_of_states_mass_mₑ": 3.3, "effective_density_of_valence_states_at_300_K_per_cm3": 1.5e+20, "valence_top_at": "near k = (0, 0, 0.25)", "distance_to_the_next_valence_band_eV": 0.0}, "ground_state": {"method": "r²SCAN+rVV10", "program": "dft", "energy_above_hull_meV_per_atom": 122, "magnetic_order": "none"}, "notes_on_the_results": {"notes": ["HSE06 puts the valence top at zone-boundary point k = (0.5, 0.5, 0), so the holes' masses may differ from these.", "The remaining notes are on the crystal's structure and ground state.", "The crystal's relaxation moved far from the starting structure.", "The crystal lies 122 meV per atom above another structure of this formula, a measured one (COD 4102905) in space group P2_1/c, made of separate As₄S₄ molecules."]}, "run_times": {"this_property": ["r²SCAN+rVV10 single point with band energies, 6 runs (16 atoms, 24 k-points): from 9 s (bands at 35 k-points) to 53 s (bands at 320 k-points) on 16 vCPUs (AMD EPYC), summing to 3.0 min.", "r²SCAN+rVV10 single point with band energies (16 atoms, 24 k-points, bands at 2 k-points): 7 s on 4 vCPUs (AMD EPYC).", "BoltzTraP2, band interpolation and Boltzmann transport (16 atoms, 8 bands, 553 irreducible k-points): 12 s on 4 vCPUs (AMD EPYC).", "Together these used 49 vCPU-minutes."]}}